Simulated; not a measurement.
{"formula": "RhAu2Ga8", "space_group": "C2/m", "property": "orbital make-up of the electronic states", "method": {"name": "r²SCAN, with Löwdin's projections of the states", "program": "our DFT code", "known_error": "In our tests on 61 crystals, our DFT code and VASP agreed within 0.05 eV on a centre and 1 point on a share nine times in ten, but another choice of orbitals often changes a share by 10 to 60% of itself, and typically moves a centre by 0.1 eV, or by 0.3 for an early metal's d and 0.7 for a metal's p."}, "notes": ["Our DFT code projects the states on free atoms' orbitals, made orthogonal by Löwdin's method, and our own script averages over energy, so counts and shares are approximate.", "A shell's centre is the mean energy of the middle 80% of its filled states, over all its element's atoms, and its marks are the means around their 10% and 90% points. Its count includes its share of the bonds, so a formally empty shell has one too.", "Energies are from the Fermi level, and states are counted down to −12 eV, or −17 for Ga 4s and Ga 4p. A shell may have gaps between its marks, so its centre is a mean and needn't be a level. Weight in a distant band can pull a mark far out, and the centre too.", "Densities of states are of both spins, and are converged to about 5%, except beside narrow peaks and in dips. Those at the Fermi level are averaged over about 0.1 eV, so beside a steep edge they take in its tail.", "The rest of the states lies in shells that aren't named, such as most elements' outer s, or in no orbital, as between the atoms. Most metals' empty p shells aren't projected on, so their neighbours' counts and shares take in part of that weight.", "These states are calculated without spin–orbit coupling, which would split Au 5d."], "values": {"filled_shells": {"Rh 4d": {"electrons_per_atom": 8.4, "centre_eV": -3.14, "lower_mark_eV": -5.2, "upper_mark_eV": -1.4}, "Au 5d": {"electrons_per_atom": 9.5, "centre_eV": -5.55, "lower_mark_eV": -6.9, "upper_mark_eV": -4.0}, "Ga 4s": {"electrons_per_atom": 1.2, "centre_eV": -6.22, "lower_mark_eV": -9.9, "upper_mark_eV": -1.6}, "Ga 4p": {"electrons_per_atom": 1.9, "centre_eV": -4.13, "lower_mark_eV": -8.8, "upper_mark_eV": -0.7}}, "states_at_the_fermi_level_per_eV_per_atom": 0.32, "mean_states_per_eV_per_atom_in_ranges_from_the_fermi_level": {"−1.5 to 0 eV": 0.36, "−0.3 to 0 eV": 0.3, "0 to 0.3 eV": 0.32, "0 to 1.5 eV": 0.34}, "shares_at_the_fermi_level_percent": {"Ga 4p": 60, "Ga 4s": 18, "Rh 4d": 10, "Au 5d": 5, "the rest": 7}, "states_at_the_fermi_level_per_eV_per_atom_of_its_element": {"Rh 4d": 0.34, "Au 5d": 0.086, "Ga 4s": 0.079, "Ga 4p": 0.26}}, "structure": {"cell": {"a": 18.702, "b": 3.976, "c": 5.392, "beta": 105.47}, "sites": [["Rh", "2a", 0, 0, 0], ["Au", "4i", 0.3235, 0, 0.3232], ["Ga", "4i", 0.1032, 0, 0.4012], ["Ga", "4i", 0.1319, 0, 0.9384], ["Ga", "4i", 0.2812, 0, 0.7597], ["Ga", "4i", 0.4826, 0, 0.2599]], "relaxed_in": "r²SCAN", "starting_structure": "a calculated one from the Alexandria database"}, "ground_state": {"method": "r²SCAN", "program": "our DFT code", "energy_above_hull_meV_per_atom": 99, "magnetic_order": "none"}, "notes_on_the_results": {"notes": ["Within 1.5 eV of the Fermi level the density of states, per eV and atom and averaged over about 0.1 eV, is highest (0.43) at the lower end of that range. Within 1.5 eV of the Fermi level it is lowest (0.30) at −0.15 eV."]}, "run_times": {"this_property": ["Our DFT code, r²SCAN single point with density of states (11 atoms, 567 k-points, 3,757-point k-mesh for the density of states): 2.1 min on 16 vCPUs (Intel Xeon)."]}}